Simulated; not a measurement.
{"formula": "SrPdZrTe3", "space_group": "P2_1/m", "property": "Bader charges", "method": {"name": "r²SCAN+rVV10, with Bader's analysis of the density", "program": "our DFT code", "known_error": "In our tests on over 100 crystals, our DFT code's and VASP's mean charges of an element differed by 0.01 e in the median, and by about 0.3 e at most, in perchlorates, where our DFT code's match a calculation with all the electrons."}, "notes": ["Sites are numbered by element in the order of the structure's list, and are given only where an element's atoms differ by 0.05 e or more.", "A Bader charge is not an oxidation state: in a salt it's usually smaller, and in an alloy it also counts how the atoms share the space.", "Our own script averages the atoms' charges, and gives any maximum of the density on a bond between two like atoms of a non-metal or metalloid to those atoms.", "Electrons between the atoms, as in an electride, count as an atom's unless the density has a maximum there.", "The values leave out spin–orbit coupling."], "caution": "The crystal's structure or ground state is in some doubt; see the notes after the results.", "structure": {"cell": {"a": 8.083, "b": 4.152, "c": 10.407, "beta": 107.8}, "sites": [["Sr", "2e", 0.246, 0.25, 0.2024], ["Pd", "2e", 0.4144, 0.25, 0.8915], ["Zr", "2e", 0.7915, 0.25, 0.3161], ["Te", "2e", 0.4355, 0.25, 0.641], ["Te", "2e", 0.7751, 0.25, 0.045], ["Te", "2e", 0.9302, 0.25, 0.6253]], "relaxed_in": "r²SCAN+rVV10", "starting_structure": "a calculated one from the Alexandria database"}, "values": {"mean_charges_e": {"Sr": 1.45, "Pd": -0.39, "Zr": 1.75, "Te": -0.94}, "charges_of_unlike_sites_e": {"Te1": -0.89, "Te2": -0.8, "Te3": -1.12}, "mean_basin_volumes_Å3": {"Sr": 19.8, "Pd": 21.0, "Zr": 14.9, "Te": 36.9}}, "ground_state": {"method": "r²SCAN+rVV10", "program": "our DFT code", "energy_above_hull_meV_per_atom": 25, "magnetic_order": "none"}, "notes_on_the_results": {"notes": ["The remaining notes are on the crystal's structure and ground state.", "The ground state's bands, in r²SCAN+rVV10, touch or overlap only slightly, and that functional can close a real gap."]}, "run_times": {"this_property": ["Our DFT code, r²SCAN+rVV10 single point with Bader charges (12 atoms, 280 k-points): 25 s on 16 vCPUs (AMD EPYC)."]}}